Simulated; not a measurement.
{"title": "Selective deposition: the packing of a layer of SiPh(OMe)₃ [trimethoxy(phenyl)silane] on bare TiN(100)", "series": [{"series": "Selective deposition: a layer of SiPh(OMe)₃ [trimethoxy(phenyl)silane] on each surface", "what_changes": "the surface"}, {"series": "Selective deposition: a layer of each inhibitor on bare TiN(100)", "what_changes": "the inhibitor"}], "layer": "a layer of SiC₈H₁₁O₂ and CH₃O from SiPh(OMe)₃, held by Si–N and O–Ti bonds", "equation": "SiPh(OMe)₃ → SiC₈H₁₁O₂* + CH₃O*", "notation": "A star marks what is bound to the surface. The bonds to the face that are named or listed are only those of each molecule's largest fragment.", "method": {"slab": "The slab was cut from the bulk crystal, with 4 atomic layers. The lowest 2 are held at the bulk's places. Its pattern was then repeated in a wider cell. For this record DFT relaxed all but the 80 held atoms of the slab's 160 (Ti₈₀N₈₀), in a periodic cell of 13.36 by 13.36 Å at 90° (1.78 nm²) that is 27.5 Å high.", "dft": "Plane-wave PAW DFT, with a cutoff of 540 eV (around which the plane waves fade out), a 2×2 mesh of k-points shifted from Γ by 0.5 and 0.5 of a step, Gaussian smearing of 0.2 eV and a dipole correction. Each gas is one molecule in a box, at the same cutoff. Structures were converged on r²SCAN+rVV10's own forces, nearly always to 0.04 eV/Å, and to 0.1 unless a doubt says otherwise, by our optimiser, in which a learned potential only chooses the next point. Each energy is then a single point with a search for lower electronic states, magnetic ones included. The values in optB88-vdW, rev-vdW-DF2 and RPBE are such single points on r²SCAN+rVV10's structures, and not those methods' own minima or saddles. RPBE has no dispersion term, so can put a state that dispersion binds, as it does a large adsorbed molecule, far too high.", "form": "Its form is the product of a first reaction on the clean face: scission of its Si–OMe bond. Our rule on r²SCAN+rVV10's rates picked it as the likeliest to last, of the forms that were calculated.", "search": "Molecules were added one at a time, from 261 starts in all, which the potential PET-MAD (PET-MAD-S 1.6, learned from r²SCAN without spin), with D3(BJ) added, relaxed and ranked. In that search each took the lowest site that was left, and the earlier ones kept theirs, though DFT may have preferred other sites at each coverage. The best were also annealed from 450 K with a second learned potential. At each listed coverage DFT took a few steps from the best few of each search, and relaxed the lowest. A lower packing may exist."}, "known_errors": ["This method's transition states missed our check against measurements: r²SCAN+rVV10 put 18 of 19, mostly of small molecules on silicon and metals, lower against the gas than experiments do, and was off by 0.38 eV on average (76% of their mean size, or 3.7 decades in a rate at 250 °C), and rev-vdW-DF2 by 0.30 eV (59%). A second check judged r²SCAN+rVV10's mean errors by pass marks that we fixed beforehand. Its measurements are mostly of small molecules, and its desorptions mostly of weakly bound ones, near 200 K. The 55 free-energy barriers to desorption from metals were 22% off, mostly too high, which passes, but is no better than guessing one value for all (rev-vdW-DF2 was 30% off, mostly too low, and misses). Without Au and Ag r²SCAN+rVV10's error is 32%, which would miss. The 31 on bare oxides and graphite were 18% off, which passes (rev-vdW-DF2 was 29% off, and misses). The 20 prefactors of desorption were 1.5 decades off, mostly too high, which only just passes, but is no better than guessing one value for all. The 16 free-energy barriers to a first reaction on metals were 26% off, mostly too low, which misses (rev-vdW-DF2 was 26% off, mostly too low, and misses). The 14 free-energy barriers to a layer's decomposition on metals were 51% off, mostly too high, which misses, and is no better than guessing one value for all (rev-vdW-DF2 was 50% off, and misses). The worst was four times too high, in a perfect layer that left its fragments no free site, and 3 more layers gave no value. The 10 chances that a precursor reacts at a collision were 4.2 decades off, too high in 8, which misses, and is no better than guessing one value for all (rev-vdW-DF2 was 4.0 decades off, too high in 8, and misses). About half of those references are our estimates from the dose that saturates a face, whereas the calculation is for its best site. The 12 chances that H₂ or CH₄ reacts at a collision with a metal were 1.6 decades off, too high in 12, which passes (rev-vdW-DF2 was 1.0 decades off, too high in 10, and passes). The 43 full layers' densities were 27% off, which misses. On metals the outcome was right for 42 of 43 molecules that react on heating, and 18 of 27 that leave whole, which misses. Another 5 of its slowest cases hadn't ended. No rate was checked for a precursor of Mo, Ru or Hf, on a native oxide, or for any precursor on a layer.", "Of 30 random early layers that were searched again, twice as hard and from another seed, 28 (nine on conductors) were compared in r²SCAN+rVV10, as the other two had since been given another form. The full layer's count changed in 10 (36%), by one molecule in seven and by two in three, so its density is rough. At the same coverage the mean energy of adding moved by 0.05 eV on average (4% of its mean size), either way. The first molecule's moved by over 0.1 eV in five, and by 0.69 eV (32%) at most.", "Every molecule takes one form, that of the first on the clean face, and counts only if it lies about as close to the face as that. Later reactions, such as further bonds to the face or cross-links, are left out, as are the barriers to adding each molecule. The cell holds a whole number of molecules, so the density comes in steps of 0.56 per nm². A real layer has disorder and gaps that so small a cell can't show.", "Energies are electronic ones, extrapolated to no smearing, with no zero-point, thermal or entropy terms and no spin–orbit coupling. They hold for this slab and coverage, and the slab's size wasn't varied for this case.", "These are calculated steps on ideal slabs, and no forecast of whether or where a film grows, even where the methods agree. A rule that we built on such steps called 22 of 50 published cases of selective deposition rightly (44%), where always saying “no selectivity” gets 25."], "coverages": {"about": "An energy of adding is the equation's, for each molecule that was added since the row before, and is negative where that is favourable. Heights are those of each molecule's top atom above the clean face's four highest heavy atoms. The hidden share and the widest opening (a circle's diameter) are of the molecules' van der Waals spheres, seen from straight above. The spacing is the mean distance to the nearest molecule's foot. Charges are Bader's, for each molecule's largest fragment. All but the energies are r²SCAN+rVV10's.", "in_order": [{"molecules": 0, "per_nm2": 0.0, "dipole_e_Å": -0.25, "work_function_eV": 2.81}, {"molecules": 1, "per_nm2": 0.6, "energy_of_adding_eV": {"r²SCAN+rVV10": -2.19, "rev-vdW-DF2": -1.77, "optB88-vdW": -2.03, "RPBE": 0.72}, "bonds_to_the_face": {"Si–N": {"for_each_molecule": 1.0, "mean_Å": 1.7}, "O–Ti": {"for_each_molecule": 2.0, "mean_Å": 2.3}}, "heights_Å": [4.1], "spacing_Å": 13.4, "hidden_share": 0.41, "widest_opening_Å": 8.5, "charge_e": 0.66, "dipole_e_Å": 0.11, "work_function_eV": 2.43}, {"molecules": 2, "is": "the full layer", "bonds_to_the_face": {"Si–N": {"for_each_molecule": 1.0, "mean_Å": 1.69}, "O–Ti": {"for_each_molecule": 2.0, "mean_Å": 2.29}}, "heights_Å": [4.1, 4.6], "spacing_Å": 9.4, "hidden_share": 0.79, "widest_opening_Å": 3.3, "charge_e": 0.68, "dipole_e_Å": 0.28, "work_function_eV": 2.24}, {"molecules": 3, "per_nm2": 1.7, "is": "one more than the full layer", "bonds_to_the_face": {"Si–N": {"for_each_molecule": 1.0, "mean_Å": 1.69}, "O–Ti": {"for_each_molecule": 2.0, "mean_Å": 2.27}}, "heights_Å": [6.3, 6.5, 6.7], "spacing_Å": 6.6, "hidden_share": 0.95, "widest_opening_Å": 1.3, "charge_e": 0.71, "dipole_e_Å": 0.49, "work_function_eV": 2.03}]}, "full_layer": {"criterion": "By our own criterion the layer is full once further molecules would each gain over 0.5 eV less than the first, on average. That is the least limit that we use.", "molecules": 2, "count_by_each_method_among_the_listed_coverages": {"r²SCAN+rVV10": 3, "rev-vdW-DF2": 3, "optB88-vdW": 3, "RPBE": 3}}, "values": [{"quantity": "the energy of adding the first molecule", "eV": {"r²SCAN+rVV10": -2.19, "rev-vdW-DF2": -1.77, "optB88-vdW": -2.03, "RPBE": 0.72}, "agreement": "The slab's 3 methods with dispersion agree on the sign, and span 0.42 eV, or 19% of r²SCAN+rVV10's value. RPBE, without dispersion, has the opposite sign to r²SCAN+rVV10."}, {"quantity": "the mean energy of adding a molecule, up to the full layer", "eV": {"r²SCAN+rVV10": -2.18, "rev-vdW-DF2": -1.77, "optB88-vdW": -2.08, "RPBE": 0.74}, "agreement": "The slab's 3 methods with dispersion agree on the sign, and span 0.41 eV, or 19% of r²SCAN+rVV10's value. RPBE, without dispersion, has the opposite sign to r²SCAN+rVV10."}], "notes": ["On a 3×3 mesh of k-points, r²SCAN+rVV10 moves the first molecule's energy by -0.03 eV (1%).", "On a 3×3 mesh of k-points, r²SCAN+rVV10 moves the full layer's mean energy by -0.03 eV (1%)."], "structure": {"about": "The full layer as r²SCAN+rVV10 relaxed it, in Å, without the hydrogens on carbon. The vacuum lies along +z.", "cell_in_the_plane": [[13.36, 0.0], [0.0, 13.36]], "molecules": ["Si 4.44 7.20 14.24; C 5.72 9.29 15.63; C 6.81 9.91 16.23; C 7.98 9.20 16.46; C 8.08 7.87 16.08; C 6.99 7.24 15.48; C 5.79 7.93 15.26; C 2.02 7.57 15.49; O 2.98 7.96 14.50; C 4.81 4.66 15.40; O 4.15 5.59 14.53; C 5.03 12.81 15.16; O 4.09 12.10 14.42", "Si 11.12 13.85 14.24; C 12.78 15.72 15.63; C 14.04 16.17 16.01; C 15.14 15.32 15.96; C 14.98 14.00 15.55; C 13.72 13.54 15.18; C 12.60 14.39 15.21; C 8.76 14.41 15.56; O 9.72 14.68 14.53; C 11.23 11.29 15.44; O 10.76 12.25 14.50; C 9.13 4.49 15.20; O 8.05 4.10 14.42"], "atoms_of_the_face_that_they_are_bonded_to": "Ti 3.97 12.04 12.52; Ti 9.23 1.40 12.28; Ti 2.54 8.06 12.28; Ti 10.64 11.88 12.27; Ti 3.96 5.21 12.27; Ti 8.01 4.02 12.51; N 11.37 0.67 12.58; N 4.69 7.36 12.57"}, "run_times": ["search for a layer's packing with the learned potential PET-MAD and D3(BJ), 5 runs (187 to 295 atoms): 620 to 1,338 s each on 32 vCPUs (AMD EPYC).", "r²SCAN+rVV10 relaxation, with the learned potential PET-MAD choosing the steps, 3 runs (160 to 187 atoms): 127 to 765 s each on 16 vCPUs (AMD EPYC, Intel Xeon).", "r²SCAN+rVV10 single point, with a search for lower electronic states, 6 runs (160 to 268 atoms): 874 to 3,554 s each on 16 vCPUs (AMD EPYC, Intel Xeon).", "anneals by molecular dynamics, and relaxations with a learned potential, and not DFT, 4 runs (187 to 268 atoms): 160 to 181 s each on one shared H100.", "r²SCAN+rVV10 start of a relaxation, with the learned potential PET-MAD choosing the steps, 20 runs (187 to 268 atoms): 209 to 1,238 s each on 16 vCPUs (AMD EPYC, Intel Xeon).", "a run of the DFT code that needed more memory (214 atoms): 1,305 s on 16 vCPUs (Intel Xeon).", "r²SCAN+rVV10 single point, with a search for lower electronic states, 3 runs (160 to 214 atoms): 860 to 1,845 s each on 32 vCPUs (AMD EPYC, Intel Xeon).", "r²SCAN+rVV10 relaxation of a molecule in the DFT code, with the learned potential PET-MAD choosing the steps (27 atoms): 47 s on 16 vCPUs (AMD EPYC).", "r²SCAN+rVV10 single point of a molecule in the DFT code, with a search for lower electronic states (27 atoms): 59 s on 16 vCPUs (Intel Xeon).", "search for a layer's weakest molecule with the learned potential PET-MAD and D3(BJ) (214 atoms): 67 s on 16 vCPUs (Intel Xeon).", "rev-vdW-DF2 single point, with a search for lower electronic states, 5 runs (160 to 241 atoms): 340 to 2,302 s each on 16 vCPUs (AMD EPYC, Intel Xeon).", "optB88-vdW single point, with a search for lower electronic states, 5 runs (160 to 241 atoms): 619 to 2,331 s each on 16 vCPUs (AMD EPYC, Intel Xeon).", "RPBE single point, with a search for lower electronic states, 5 runs (160 to 241 atoms): 418 to 554 s each on 16 vCPUs (AMD EPYC).", "rev-vdW-DF2 single point of a molecule in the DFT code, with a search for lower electronic states (27 atoms): 32 s on 16 vCPUs (Intel Xeon).", "optB88-vdW single point of a molecule in the DFT code, with a search for lower electronic states (27 atoms): 37 s on 16 vCPUs (AMD EPYC).", "RPBE single point of a molecule in the DFT code, with a search for lower electronic states (27 atoms): 37 s on 16 vCPUs (Intel Xeon).", "a run of the DFT code that needed more memory (214 atoms): 1,830 s on 32 vCPUs (Intel Xeon).", "r²SCAN+rVV10 single point, with a search for lower electronic states (214 atoms): 1,651 s on 60 vCPUs (Intel Xeon)."]}